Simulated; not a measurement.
{"formula": "BaNiIr2", "space_group": "R-3m", "property": "Mössbauer parameters", "of": {"nucleus": "193Ir"}, "method": {"name": "r²SCAN", "program": "dft", "known_error": "These runs use the DFT code's usual PAW data, as the ground state did."}, "notes": ["The hyperfine field rests on the calculated magnetic order, leaves out its orbital and dipolar parts, which can be as large, and isn't given as a value. It has hardly been tested at this nucleus, and may be several times off.", "Spin–orbit coupling is left out, which can move the gradients at and beside Ir. In our tests it moved some heavy elements' by next to nothing, and Bi's in Bi₂Se₃ by over half.", "The gradients are those of the magnetic state, whose order, uneven filling of the orbitals or slight distortion can give a site a gradient or an asymmetry that the structure's symmetry forbids.", "The remaining notes are on the crystal's structure and ground state.", "r²SCAN can give a metal moments that are too large, or that the real one lacks, and can choose the wrong order."], "caution": "The crystal's structure or ground state is in some doubt; see the notes after the results.", "structure": {"cell": {"a": 4.336, "c": 16.912}, "sites": [["Ba", "3a", 0, 0, 0], ["Ni", "3b", 0, 0, 0.5], ["Ir", "6c", 0, 0, 0.1788]], "relaxed_in": "r²SCAN", "starting_structure": "a calculated one from the Alexandria database"}, "values": {"sites": {"Ir": {"isomer_shift_mm_per_s": 1.94, "quadrupole_splitting_mm_per_s": 3.41, "Vzz_1e21_V_per_m2": 22.1, "asymmetry": 0, "Vzz_axis": "along c", "contact_hyperfine_field_T": null}}}, "ground_state": {"method": "r²SCAN", "program": "dft", "energy_above_hull_meV_per_atom": 102, "magnetic_order": "antiferromagnetic", "kind_of_order_is_decided_in_this_method": false}, "notes_on_the_results": {"notes": ["The parameters are for atoms at rest. Velocities are for the γ ray of 73 keV. The splitting has the sign of eQVzz, for the ground level's tabulated quadrupole moment Q of +751 mb (Stone, IAEA, INDC(NDS)-0833, 2021).", "At Ir the calculation gives a contact hyperfine field of size 11.4 T.", "By Löwdin's projections in the DFT code, Ir's d orbitals hold 7.96 electrons, and dxy + dx²−y² − (dxz + dyz)/2 − dz² is −0.38, with z along the axis of Vzz. These counts move charge from anions to cations, so they compare only between sites with like neighbours, and to about 0.03 electron. A positive imbalance makes Vzz more positive, but uneven p orbitals, which aren't counted, often outweigh it.", "The isomer shift is against Ir metal, from the density at the nucleus by a straight line that is fitted to the measured shifts of 7 sites. So few sites make the known error itself unsure, and five of them are complex ions, which we calculated in salts of our own choice.", "The remaining notes are on the crystal's structure and ground state.", "Another structure of this formula, one from Alexandria in space group R3m, lies 37 meV per atom below the crystal.", "The magnetic order is undecided, since the lowest states are too close to rank with confidence."]}, "run_times": {"this_property": ["r²SCAN single point with electric field gradients (8 atoms, 2,700 k-points, spin-polarised): 96 s on 16 vCPUs (Intel Xeon).", "r²SCAN single point with electric field gradients on a coarser k-mesh as a check (8 atoms, 1,323 k-points, spin-polarised): 61 s on 16 vCPUs (Intel Xeon).", "r²SCAN single point (8 atoms, 1,568 k-points, spin-polarised): 23 s on 16 vCPUs (AMD EPYC).", "Together these used 48 vCPU-minutes."]}}